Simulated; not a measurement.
{"formula": "AgMn4O8", "space_group": "C2/m", "property": "electric field gradients and quadrupole couplings", "method": {"name": "r²SCAN+U (U = 1.7 eV on Mn)", "program": "dft", "known_error": "In our tests on 74 crystals, none a known magnet or with a U, 83 quadrupole couplings lay typically 10% from the measured ones, but small ones can be far off, and in four salts with nearly degenerate d orbitals Fe's Mössbauer splittings were mostly 1.6 to 3 times too large."}, "notes": ["The gradients are for atoms at rest. Vzz is the tensor's principal value of largest size. A coupling is the size of eQVzz/h, for the isotope's tabulated quadrupole moment Q (Stone, IAEA, INDC(NDS)-0833, 2021). A site's number counts its element's sites in the structure's order.", "The gradients are those of the magnetic state, whose order, uneven filling of the orbitals or slight distortion can give a site a gradient or an asymmetry that the structure's symmetry forbids. Where it makes a site's atoms differ, the largest is given. An NQR line leaves out the hyperfine field of that order, which would split it.", "The remaining notes are on the crystal's structure and ground state.", "The crystal lies 78 meV per atom above another structure of this formula, one from OQMD in space group I4/m.", "r²SCAN+U can choose the wrong magnetic order, or give one to a crystal that really has none."], "caution": "Some of these results are doubtful; see the notes after them.", "values": {"sites": {"Ag": {"Vzz_1e21_V_per_m2": -3.93, "asymmetry": 0.3}, "Mn1": {"Vzz_1e21_V_per_m2": 2.4, "asymmetry": 0.22, "Vzz_axis": "at 55° to its shortest bond (to O)", "isotope": "55Mn", "quadrupole_coupling_size_MHz": 19.1, "highest_NQR_line_MHz": 5.69}, "Mn2": {"Vzz_1e21_V_per_m2": 1.56, "asymmetry": 0.09, "Vzz_axis": "at 68° to its shortest bond (to O)", "isotope": "55Mn", "quadrupole_coupling_size_MHz": 12.5, "highest_NQR_line_MHz": 3.74}, "O1": {"Vzz_1e21_V_per_m2": -3.51, "asymmetry": 0.65, "isotope": "17O", "quadrupole_coupling_size_MHz": 2.18, "highest_NQR_line_MHz": 0.61}, "O2": {"Vzz_1e21_V_per_m2": 2.57, "asymmetry": 0.68, "isotope": "17O", "quadrupole_coupling_size_MHz": 1.59, "highest_NQR_line_MHz": 0.444}, "O3": {"Vzz_1e21_V_per_m2": 2.41, "asymmetry": 0.59, "isotope": "17O", "quadrupole_coupling_size_MHz": 1.49, "highest_NQR_line_MHz": 0.423}}}, "structure": {"cell": {"a": 10.252, "b": 5.725, "c": 7.646, "beta": 131.88}, "sites": [["Ag", "2a", 0, 0, 0], ["Mn", "4h", 0, 0.249, 0.5], ["Mn", "4i", 0.2563, 0, 0.5155], ["O", "4i", 0.1681, 0, 0.6669], ["O", "4i", 0.332, 0, 0.3428], ["O", "8j", 0.0875, 0.242, 0.3201]], "relaxed_in": "r²SCAN+U (U = 1.7 eV on Mn)", "starting_structure": "a calculated one from the Alexandria database"}, "ground_state": {"method": "r²SCAN+U", "program": "dft", "energy_above_hull_meV_per_atom": 78, "magnetic_order": "ferromagnetic"}, "notes_on_the_results": {"notes": ["By Löwdin's projections, Mn1's d orbitals hold 5.01 electrons, and dxy + dx²−y² − (dxz + dyz)/2 − dz² is +0.02, with z along the axis of Vzz; Mn2's d orbitals hold 4.98 electrons, and dxy + dx²−y² − (dxz + dyz)/2 − dz² is −0.02, with z along the axis of Vzz. These counts move charge from anions to cations, so they compare only between sites with like neighbours, and to about 0.03 electron. A positive imbalance makes Vzz more positive, but uneven p orbitals, which aren't counted, often outweigh it.", "At Ag, O1, O2 and O3, a coarser mesh of k-points may change the gradient by up to a quarter, or by 0.04 × 10²¹ V/m² where it is small.", "The remaining notes are on the crystal's structure and ground state.", "The electrons with a U may settle in several states, and this is the lowest that a search found in this cell.", "The crystal comes out as a metal with its U, which suits insulators: a U favours moments, and an order of charges or orbitals that would open a gap can be missed."]}, "run_times": {"this_property": ["r²SCAN+U single point with electric field gradients, 2 runs (13 atoms, spin-polarised): 57 s (567 k-points) and 92 s (1,210 k-points) on 16 vCPUs (Intel Xeon).", "r²SCAN+U single point (13 atoms, 600 k-points, spin-polarised): 82 s on 16 vCPUs (Intel Xeon).", "Together these used 62 vCPU-minutes."]}}